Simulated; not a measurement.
{"formula": "Ca5Ge3O11", "space_group": "P-1", "property": "point defect", "of": {"defect": "Ge on Ca's site", "site": ["Ca", "2i", 0.2887, 0.7009, 0.0044]}, "method": {"name": "HSE06 supercell at one k-point, with the atoms held where r²SCAN left them after a search in PBEsol, and corrected for its size", "program": "VASP 6.6.1, with our DFT code for the band gap and the permittivities, and pydefect 0.10.1 for the correction", "known_error": "This sort of defect wasn't checked systematically, but donors' levels deeper than 0.1 eV were 0.3 eV from measured ones on average, and anion vacancies' 0.5 eV."}, "notes": ["Only the nearest neighbours are listed, so longer bonds may be left out.", "The remaining notes are on the crystal's structure and ground state.", "The gap in r²SCAN is typically 20 to 30% too narrow, by our tests."], "caution": "Some of these results are doubtful; see the notes after them.", "values": {"host_band_gap_eV": 5.19, "stable_charges": [2, 0], "further_charges_may_be_stable": true, "transition_levels": [{"charges": "+2/0", "above_valence_band_eV": 2.98, "below_conduction_band_eV": 2.21}]}, "structure": {"cell": {"a": 6.96, "b": 6.981, "c": 11.019, "alpha": 85.45, "beta": 84.47, "gamma": 77.53}, "sites": [["Ca", "2i", 0.0032, 0.0325, 0.2431], ["Ca", "2i", 0.0747, 0.4506, 0.7536], ["Ca", "2i", 0.2887, 0.7009, 0.0044], ["Ca", "2i", 0.318, 0.6743, 0.4931], ["Ca", "2i", 0.4596, 0.0947, 0.7681], ["Ge", "2i", 0.1939, 0.1828, 0.4636], ["Ge", "2i", 0.2059, 0.2142, 0.0159], ["Ge", "2i", 0.4542, 0.4263, 0.2675], ["O", "2i", 0.0107, 0.6859, 0.8946], ["O", "2i", 0.0251, 0.7118, 0.6051], ["O", "2i", 0.1319, 0.1533, 0.8766], ["O", "2i", 0.1645, 0.1579, 0.621], ["O", "2i", 0.248, 0.5779, 0.2117], ["O", "2i", 0.2834, 0.9664, 0.3873], ["O", "2i", 0.2924, 0.9941, 0.1025], ["O", "2i", 0.3658, 0.3414, 0.4237], ["O", "2i", 0.3742, 0.3612, 0.9633], ["O", "2i", 0.3991, 0.7788, 0.7956], ["O", "2i", 0.4085, 0.4274, 0.6696]], "relaxed_in": "r²SCAN", "starting_structure": "a measured one from the Crystallography Open Database"}, "ground_state": {"method": "r²SCAN", "program": "our DFT code", "energy_above_hull_meV_per_atom": 10, "magnetic_order": "none"}, "notes_on_the_results": {"notes": ["Charges from +2 to 0 were calculated, in a supercell of 114 atoms whose images lie 10.9 Å apart. There, at one mean-value k-point, away from Γ, VASP relaxed 13 defect structures with PBEsol, and then, with r²SCAN, the best at each charge that the defect held. A relaxation stops, often at its first step in the second functional, once it is predicted to gain under 4 meV more in the first or 8 meV in the second, and that gain is counted. One that runs out of steps may have up to 50 meV left. The size correction (after Kumagai and Oba) uses a static permittivity of 8.8 to 12.8 by axis. Of three sites it is on the one that is lowest at a charge of +2, by 0.02 and 0.91 eV in PBEsol. Its other charges were started only there, and on another site its levels may differ. Of the five sites that Ca has, only three were calculated.", "VASP then ran HSE06 on three of the defect's structures and on the perfect cell, with the atoms held. Those are the states that were stable in r²SCAN or might become so, and the hybrid hasn't tested any other charge. The valence-band top is the perfect cell's highest level, moved by r²SCAN's step from its k-point to the true top, and the gap of 5.2 eV is HSE06's by our DFT code.", "As the Fermi level rises through the gap, the defect's charge goes from +2 to 0. (+2/0) lies 2.98 eV above the valence-band top and 2.21 eV below the conduction-band bottom. It takes more than one electron at once (negative U), and there the charge +1 lies 0.42 eV higher. No negative state was found to be stable in the gap.", "Counting from the valence-band top, the study from r²SCAN's energies, in the same gap, has (+2/0) at 2.93 eV.", "At a charge of +2, it has 6 O at 1.96 Å, where Ca had 6 O at 2.35 to 2.41 Å, and lies 0.3 Å off the site. At a charge of 0, it has 4 O at 2.04 to 2.58 Å, where Ca had 6 O at 2.35 to 2.41 Å (of which 2 O are now 2.70 to 2.84 Å away), and lies 0.3 Å off the site.", "No run was made at a negative charge, since the search stops where PBEsol shows no level of the defect's own for more electrons, so such a state isn't ruled out.", "HSE06 often makes so wide a gap too narrow, by a few tenths of an eV or, in the widest, by over 2 eV, so levels may lie further from one edge or both than is given, and one just inside the true gap may be missed."]}, "run_times": {"this_property": ["Our DFT code, r²SCAN single point (38 atoms, 18 k-points): 9 s on 16 vCPUs (AMD EPYC).", "Our DFT code, HSE06 single point with band energies (38 atoms, 12 k-points, bands at 2 k-points): 4.3 min on 16 vCPUs (AMD EPYC).", "Our DFT code, r²SCAN single point with band energies (38 atoms, 48 k-points, bands at 4 k-points): 20 s on 16 vCPUs (AMD EPYC).", "Our DFT code, r²SCAN DFPT Γ-point phonons, permittivity and Born charges with their ground state (38 atoms, 18 k-points, further k-points of its own for the field's response): 2.5 min on 16 vCPUs (AMD EPYC).", "pydefect, finite-size charge corrections, 12 runs: 2 to 4 s each on 4 vCPUs, summing to 31 s.", "Its runs, timed or not, include those on the perfect crystal, and the semilocal search for the defect's structures."]}}